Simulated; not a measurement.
{"formula": "HfMnSb2", "space_group": "P-3m1", "property": "Bader charges", "method": {"name": "r²SCAN, with Bader's analysis of the density", "program": "our DFT code", "known_error": "In our tests on over 100 crystals, our DFT code's and VASP's mean charges of an element differed by 0.01 e in the median, and by about 0.3 e at most, in perchlorates, where our DFT code's match a calculation with all the electrons."}, "notes": ["A Bader charge is not an oxidation state: in a salt it's usually smaller, and in an alloy it also counts how the atoms share the space.", "Our own script averages the atoms' charges, and gives any maximum of the density on a bond between two like atoms of a non-metal or metalloid to those atoms.", "Electrons between the atoms, as in an electride, count as an atom's unless the density has a maximum there.", "The values leave out spin–orbit coupling.", "The remaining notes are on the crystal's structure and ground state.", "r²SCAN can give a metal moments that are too large, or that the real one lacks, and can choose the wrong order."], "values": {"mean_charges_e": {"Hf": 1.51, "Mn": 0.72, "Sb": -1.12}, "mean_basin_volumes_Å3": {"Hf": 16.1, "Mn": 13.7, "Sb": 32.0}}, "structure": {"cell": {"a": 4.076, "c": 6.514}, "sites": [["Hf", "1a", 0, 0, 0], ["Mn", "1b", 0, 0, 0.5], ["Sb", "2d", "1/3", "2/3", 0.2636]], "relaxed_in": "r²SCAN", "starting_structure": "a calculated one from the Materials Cloud three-dimensional crystals database, as copied in the data set Massive Atomic Diversity"}, "ground_state": {"method": "r²SCAN", "program": "our DFT code", "energy_above_hull_meV_per_atom": 0, "magnetic_order": "ferromagnetic"}, "run_times": {"this_property": ["Our DFT code, r²SCAN single point with Bader charges (4 atoms, 3,072 k-points, spin-polarised): 26 s on 16 vCPUs (AMD EPYC)."]}}